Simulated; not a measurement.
{"formula": "MgRh6As4", "space_group": "P-6m2", "property": "relaxed structure and formation energy", "method": {"name": "r²SCAN", "program": "dft", "known_error": "On compounds other than oxides and halides in our tests, it missed measured formation enthalpies by 0.06 eV per atom and volumes by 1.6% on average. Its competing phases and elements may have used any of our builds. Put on one zero, their energies agreed within 0.13 meV per atom in nine of ten, but about one magnetic run in fifty ended in another state."}, "notes": ["A learned potential took the relaxation's first steps, and DFT finished it. No distortion of lower symmetry was looked for, except any that an order of spins or orbitals brings, so the crystal may be unstable against one.", "The hull is built from a list of measured and predicted phases of these elements, in the same method. Most of those were relaxed by a learned potential and then loosely by DFT, which in a few left the potential's cell as it was.", "In our tests the cohesive energies of 22 transition metals missed by 0.4 eV per atom on average, and a compound carries its elements' errors in proportion.", "The states at the Fermi level are averaged over about 0.1 eV.", "A label such as Rh1 counts that element's sites, in the structure's order.", "The formation energy is relative to hcp Mg, fcc Rh and black As (not its usual form).", "Our list of phases has no other structure of this formula, so none was compared."], "values": {"formation_energy_eV_per_atom": -0.571, "energy_above_hull_meV_per_atom": 24, "cohesive_energy_eV_per_atom": 4.74, "band_gap_eV": 0.0, "states_at_fermi_level_per_eV_per_atom": 0.44, "unenhanced_sommerfeld_coefficient_mJ_per_K2_per_mol_of_atoms": 1.05, "density_g_per_cm3": 9.37, "volume_Å3_per_atom": 15.16, "magnetic_order": "none", "dimensions_of_bonding": 3, "is_polar": false, "nearest_neighbours_Å": {"Rh–As": 2.4, "Mg–As": 2.97}, "neighbours": {"Mg": "6 As at 2.97 Å and 6 Rh at 3.04 Å [MgAs₆ trigonal prism]", "Rh1": "5 As (4 at 2.53 and 1 at 2.54 Å) and 6 Rh at 2.89 Å", "Rh2": "4 As (2 at 2.40 and 2 at 2.53 Å), 6 Rh (4 at 2.89 and 2 at 3.05 Å) and 2 Mg at 3.04 Å [RhAs₄ tetrahedron, angles 92 to 116°]", "As1": "9 Rh (6 at 2.53 and 3 at 2.54 Å)", "As2": "6 Rh (2 at 2.40 and 4 at 2.53 Å) and 2 Mg at 2.97 Å"}, "shortest_distances_of_other_pairs_Å": {"Mg–Mg": 3.63}, "lowest_mixture_of_other_formulas": [{"formula": "Rh2As", "space_group": "Fm-3m", "share_of_atoms": 0.545, "formation_energy_eV_per_atom": -0.525, "structure_is_from": "the Materials Project"}, {"formula": "Mg4Rh7As6", "space_group": "Im-3m", "share_of_atoms": 0.386, "formation_energy_eV_per_atom": -0.699, "structure_is_from": "the Materials Project"}, {"formula": "RhAs2", "space_group": "P2_1/c", "share_of_atoms": 0.068, "formation_energy_eV_per_atom": -0.568, "structure_is_from": "the Materials Project"}], "energy_above_that_mixture_meV_per_atom": 24}, "measured": ["Measured at an unlisted temperature: a = 7.271 Å and c = 3.612 Å (Wurth and Mewis, Zeitschrift für anorganische und allgemeine Chemie 625, 449, 1999; COD 1522254). The relaxed volume is 0.9% larger. In the measured cell, the relaxed fractional coordinates put every atom within 0.01 Å of its measured place.", "Measured: volume 15.03 Å³/atom (diffraction)."], "structure": {"cell": {"a": 7.288, "c": 3.626}, "sites": [["Mg", "1a", 0, 0, 0], ["Rh", "3j", 0.5346, 0.4654, 0], ["Rh", "3k", 0.1937, 0.8063, 0.5], ["As", "1c", "1/3", "2/3", 0], ["As", "3k", 0.8134, 0.1866, 0.5]], "relaxed_in": "r²SCAN", "before_relaxation": {"source": "a measured one from the Crystallography Open Database", "space_group": "P-6m2", "cell": {"a": 7.271, "c": 3.612}, "sites": [["Mg", "1a", 0, 0, 0], ["Rh", "3j", 0.5346, 0.4654, 0], ["Rh", "3k", 0.1939, 0.8061, 0.5], ["As", "1c", "1/3", "2/3", 0], ["As", "3k", 0.8133, 0.1867, 0.5]]}}, "notes_on_the_results": {"notes": ["Through its 6 As, Mg shares faces with 2 Mg, edges with 12 Rh, and corners with 12 Rh. Through its 5 As, Rh1 shares edges with 2 Mg and 8 Rh, and corners with 4 Mg and 12 Rh (Rh–As–Rh 120 to 134°). Through its 4 As, Rh2 shares edges with 2 Mg and 6 Rh, and corners with 14 Rh (Rh–As–Rh 92 to 139°).", "The relaxed crystal is itself among the listed phases, one from the Materials Project, and the Materials Project or the COD lists a sample in its space group.", "No lower state came from starting with parallel spins."]}, "run_times": {"relaxation_and_ground_state": ["r²SCAN single point, 5 runs (11 atoms): from 12 s (250 k-points, light settings) to 31 s (686 k-points) on 4 vCPUs (AMD EPYC), summing to 99 s.", "r²SCAN relaxation (11 atoms, 250 k-points, 4 steps): 20 s on 4 vCPUs (AMD EPYC).", "r²SCAN single point with band energies (11 atoms, 396 k-points, bands at 132 k-points): 16 s on 16 vCPUs (AMD EPYC).", "Together these used 12 vCPU-minutes."]}}